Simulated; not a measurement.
{"formula": "Na3LiBi2O6", "space_group": "C2/m", "property": "magnetic ground state among collinear orders", "method": {"name": "r²SCAN", "program": "dft", "known_error": "On insulators without a U in our tests, it told rightly whether a magnet has a net moment or is an antiferromagnet in 124 of 135, missed measured ordered moments by 0.4 μB on average, and gave an order to 9 of 22 that really have none. Its competing phases and elements may have used any of our builds. Put on one zero, their energies agreed within 0.13 meV per atom in nine of ten, but about one magnetic run in fifty ended in another state."}, "notes": ["The moments are spins alone, and a site's is that within a sphere whose radius is about 0.4 of its atom's shortest bond.", "A label such as O1 counts that element's sites, in the structure's order.", "The values with spin–orbit coupling rest on a further run, with no atom moved and the spins started along c. All the others leave it out."], "caution": "Some of these results are doubtful; see the notes after them.", "structure": {"cell": {"a": 5.803, "b": 9.998, "c": 5.808, "beta": 109.22}, "sites": [["Na", "2a", 0, 0, 0], ["Na", "4g", 0, 0.3427, 0], ["Li", "2d", 0, 0.5, 0.5], ["Bi", "4h", 0, 0.1665, 0.5], ["O", "4i", 0.2339, 0, 0.7257], ["O", "8j", 0.2462, 0.3258, 0.7201]], "relaxed_in": "r²SCAN", "starting_structure": "a calculated one from the Alexandria database"}, "values": {"magnetic_order": "antiferromagnetic", "kind_of_order_is_decided_in_this_method": true, "net_moment_μB_per_formula_unit": 0.0, "site_moments_μB": {"Bi": [0.09, -0.09], "O1": [0.21, -0.21]}, "with_spin_orbit": {"sizes_of_spin_moments_μB": {"O": {"from": 0.0, "to": 0.21}}}, "without_it_on_the_same_k_points": {"sizes_of_spin_moments_μB": {"O": {"from": 0.0, "to": 0.21}}}, "list_of_orders": [{"order": "spins opposed in all of the O2–O2 pairs at 3.57 Å, all of the O1–O1 pairs at 3.68 Å and none at 5.66 Å (0.2 μB on O)", "energy_meV_per_magnetic_atom": -1.6}, {"order": "parallel spins (0.2 μB on O)", "energy_meV_per_magnetic_atom": 0}, {"order": "the ground state's order (spins opposed in all of the O1–O1 pairs at 3.68 Å and all at 5.66 Å)", "energy_meV_per_magnetic_atom": 0.1}]}, "ground_state": {"method": "r²SCAN", "program": "dft", "energy_above_hull_meV_per_atom": 92}, "notes_on_the_results": {"notes": ["By their coarse meshes of k-points, the list's energies can be several meV off.", "Spins are parallel out to 3.09 Å, and opposed in all of the O1–O1 pairs at 3.63 Å and in none at 4.66 Å.", "This is the lowest state found from 27 collinear starts. The list's distances and energies, per magnetic atom, are from rougher runs with fewer k-points, on the structure relaxed from parallel spins. With the two compared states relaxed and with the full k-points, this state lies 6.0 meV per magnetic atom below parallel spins. The order that is lowest in the list has no final run to set against this one, so the pattern of the opposed spins is in doubt. The list leaves out further states, from +2.0 up. The atoms that count as magnetic here are 1/3 of the O.", "In r²SCAN, a gap as narrow as this crystal's is often half the real one, or less.", "By the formula's charges, its Bi has a partly filled s shell, so in the real crystal those ions may split into two valences, and have no moments. In our tests the lowest forms of BaBiO₃, SrBiO₃ and BiO₂ had two Bi sites and no moments."]}}